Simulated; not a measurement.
{"formula": "Sc4AuGaO", "space_group": "Cmcm", "property": "plasma frequency and Fermi velocity", "method": {"name": "r²SCAN", "program": "The DFT code and BoltzTraP2 26.3.1", "known_error": "In our tests on 28 metals, its plasma frequencies missed the measured ones by 13% in the median and were mostly too high, most of all in the magnets Fe and FeSn, at 1.7 and 2.6 times the measured."}, "notes": ["BoltzTraP2 interpolated the bands from 2492 irreducible k-points. The sums over the Fermi surface are at 300 K, without spin–orbit coupling. The plasma frequency is Drude's, unscreened. All electrons are taken to have one mean free path λ, which isn't calculated. Correlations that make electrons heavier are left out."], "caution": "Some of these results are doubtful; see the notes after them.", "structure": {"cell": {"a": 6.108, "b": 13.836, "c": 6.094}, "sites": [["Sc", "4c", 0, 0.0722, 0.25], ["Sc", "4c", 0, 0.4215, 0.25], ["Sc", "8d", 0.25, 0.25, 0], ["Au", "4c", 0, 0.8824, 0.25], ["Ga", "4c", 0, 0.6195, 0.25], ["O", "4c", 0, 0.2522, 0.25]], "relaxed_in": "r²SCAN", "starting_structure": "a calculated one from the Alexandria database"}, "values": {"plasma_frequency_eV": 1.22, "rms_fermi_velocity_1e5_m_per_s": 1.91, "resistivity_times_mean_free_path_1e-16_ohm_m2": 77.0, "lowest_plasma_frequency_eV": 1.01, "highest_plasma_frequency_eV": 1.32, "resistivity_times_mean_free_path_along_best_axis_1e-16_ohm_m2": 72.9, "resistivity_times_mean_free_path_along_worst_axis_1e-16_ohm_m2": 82.8}, "ground_state": {"method": "r²SCAN", "program": "dft", "energy_above_hull_meV_per_atom": 80, "magnetic_order": "none"}, "notes_on_the_results": {"notes": ["The plasma frequency is 1.32 eV along c, 1.30 along a and 1.01 along b, with a root mean square of 1.22. On their own k-mesh, these sums have 0.29 states per eV and atom at the Fermi level.", "The resistivity times λ is 72.9 × 10⁻¹⁶ Ω m² along c, 76.1 along a and 82.8 along b, with a harmonic mean of 77.0.", "In this method it has few carriers, whose number rests on a slight overlap of the bands, so these figures are only rough."]}, "run_times": {"this_property": ["r²SCAN single point with band energies, 10 runs (14 atoms, 200 k-points): from 14 s (bands at 320 k-points) to 2.0 min (bands at 1,246 k-points) on 16 vCPUs, summing to 7.2 min.", "BoltzTraP2, band interpolation and Boltzmann transport, 5 runs (14 atoms, 7 bands): from 2 s (62 irreducible k-points) to 39 s (2,492 irreducible k-points) on 4 vCPUs (AMD EPYC), summing to 52 s.", "Together these used 2.0 vCPU-hours."]}}